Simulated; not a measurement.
{"title": "SiH₄(g) + H* → SiH₃* + H₂(g), at a surface Ge atom on H-covered Ge(111)", "sort": "exchange with a surface group", "process": "epitaxy on Ge from the vapour, or its doping, pretreatment or contamination", "equation": "SiH₄(g) + H* → SiH₃* + H₂(g)", "surface": "H-covered Ge(111): unreconstructed. Each dangling bond bears H. The site is a surface Ge atom. In the equation, * marks a group on the surface.", "molecules": ["silane"], "series": [{"series": "exchange with a surface group, as the crystal changes (reaction: SiH₄(g) + H* → SiH₃* + H₂(g); face: (111); cover of the other sites: H)", "what_changes": "the crystal", "here": "Ge, at a surface Ge atom"}, {"series": "exchange with a surface group, as the face changes (reaction: SiH₄(g) + H* → SiH₃* + H₂(g); crystal: Ge; cover of the other sites: H; at a surface Ge atom)", "what_changes": "the face", "here": "(111)"}, {"series": "exchange with a surface group, as the reaction changes (crystal: Ge; face: (111); cover of the other sites: H; at a surface Ge atom)", "what_changes": "the reaction", "here": "SiH₄(g) + H* → SiH₃* + H₂(g)"}], "method": {"slab": "The slab has 8 atomic layers, and was built at the bulk's r²SCAN+rVV10 lattice constants. Its lowest two layers are held, as is the underside's ending of H. The top's reconstruction and cover were chosen, and weren't tested against others. For this record DFT relaxed all but the 27 held atoms of the slab's 90 (Ge₇₂H₁₈), in a periodic cell of 12.00 by 12.00 Å at 120° (1.25 nm²) that is 32.5 Å high.", "dft": "Plane-wave PAW DFT in our DFT code, with a cutoff of 510 eV (around which the plane waves fade out), a 2×2 mesh of k-points shifted from Γ by 0.5 and 0.5 of a step, Gaussian smearing of 0.02 eV and a dipole correction. Each gas is one molecule in a box, at the same cutoff. Structures were converged on r²SCAN+rVV10's own forces, to 0.03 eV/Å unless a doubt says otherwise, by our optimiser, in which a learned potential only chooses the next point. Each energy is then a single point with a search for lower electronic states, magnetic ones included. The values in HSE06-D3(BJ), rev-vdW-DF2, RPBE and ωB97M-V are such single points on r²SCAN+rVV10's structures, and not those methods' own minima or saddles. RPBE has no dispersion term, so can put a state that dispersion binds, as it does a large adsorbed molecule, far too high.", "search": "Paths were searched with the potential PET-MAD (PET-MAD-S 1.6, learned from r²SCAN without spin), with D3(BJ) added. From 2 choices of reacting atoms it relaxed 328 poses with the bonds half made, tried to climb from 54 of them to saddles, and drove the bonds from 78 other starts, and found 4 paths, repeats included. The choices were of these sorts: the two bonds swap partners; the molecule's Si atom gives one of its own H atoms to the leaving group, and takes the surface's. 4 of the lowest paths were then tried in DFT. The record gives one that runs downhill from the gas if there is one, and otherwise the lowest, preferring those without side reactions. Each saddle has a negative curvature in DFT, and was followed down on both sides. A lower path, or another reaction altogether, may exist. Any barrier between the gas and the path's start wasn't searched for in DFT.", "clusters": "A value “on a cluster” is the slab's in ωB97M-V, plus the named method's less ωB97M-V's on H14Ge4Si, which is cut from each structure around the reacting atoms, with H on its 9 cut bonds. A gas is its own cluster. Those runs are our DFT code's, all-electron and scalar-relativistic, with the functionals in x2c-TZVPPall with added diffuse functions, and with no counterpoise correction. CCSD(T) is on restricted Hartree–Fock orbitals, with a frozen core and frozen natural orbitals, in x2c-TZVPPall, and MP2 adds the step to x2c-QZVPPall with diffuse functions, without extrapolating. Whatever the cluster leaves out, such as most of a molecule's binding by dispersion, stays the hybrid's. As a test of the cut, the change from r²SCAN+rVV10 to ωB97M-V in the barrier differs by 0.01 eV between cluster and slab, or 0% of that value.", "zero_point_terms": "They are harmonic, from the vibrations of 10 atoms at and around the reacting bonds, with all the others held. Each is for r²SCAN+rVV10's own states, and needn't suit a method whose value is between others.", "warnings": "The optimiser's points go through the program's interface for dynamics, which can warn of a trajectory's energy whenever the search jumps to an unrelated structure. A real change of electronic state at a given structure shows against its single point, and is then listed as a doubt."}, "known_errors": ["This sort of step hasn't been checked against measurements. Where 17 of our saddles' energies from the gas were set against experiments, mostly for small molecules on silicon and metals, r²SCAN+rVV10 was off by 0.38 eV on average (70% of their mean size), and too low in 16. On the same structures the error was 0.30 eV (55%) in rev-vdW-DF2, 0.28 eV (51%) in RPBE.", "In 94 random steps of this kind, a second search with two to four times the tries found a path more than 0.1 eV lower, or one with no barrier, in 6, where barriers averaged 1.0 eV. Six slower ones hadn't ended, and neither search can find a mechanism that wasn't among its routes.", "On our structures, mostly of non-metals, VASP's single points repeated 133 of r²SCAN+rVV10's barriers to 0.008 eV on average (1% of their mean size), and 159 reaction energies to 0.012 eV (1%). A finer k-mesh moved such values by under 0.01 eV on average (under 1%), and by 0.17 eV at most.", "Energies are electronic ones, extrapolated to no smearing, with no zero-point, thermal or entropy terms and no spin–orbit coupling. They hold for this slab and coverage, and the slab's size wasn't varied for this case."], "reacting_bonds": {"site_and_mechanism": "the molecule's Si atom gives one of its own H atoms to the leaving group, and takes the surface's", "bonds_to_form": ["Si91–Ge5", "Si91–H89", "H93–H92"], "bonds_to_break": ["Si91–H92", "Si91–H93", "Ge5–H89"]}, "outcome": "One saddle was found on the path.", "values": [{"quantity": "barrier", "definition": "The energy of the saddle less that of the path's start.", "eV": {"r²SCAN+rVV10": 2.36, "CCSD(T) on a cluster": 2.57, "HSE06-D3(BJ)": 2.4, "rev-vdW-DF2": 2.24, "RPBE": 2.26, "ωB97M-V": 2.52}, "agreement": "The slab's 4 methods with dispersion span 0.28 eV, or 12% of r²SCAN+rVV10's value.", "zero_point_term_to_add_eV": {"r²SCAN+rVV10": -0.13}}, {"quantity": "saddle's energy from the gas", "definition": "The energy of the saddle less that of the reactants apart. It's negative where the saddle lies below the gas's level.", "eV": {"r²SCAN+rVV10": 2.23, "CCSD(T) on a cluster": 2.39, "HSE06-D3(BJ)": 2.18, "rev-vdW-DF2": 2.11, "RPBE": 2.37, "ωB97M-V": 2.34}, "agreement": "The slab's 4 methods with dispersion agree on the sign, and span 0.23 eV, or 10% of r²SCAN+rVV10's value. RPBE, without dispersion, has the same sign as r²SCAN+rVV10.", "zero_point_term_to_add_eV": {"r²SCAN+rVV10": -0.09}}, {"quantity": "reverse barrier", "definition": "The energy of the saddle less that of the path's end.", "eV": {"r²SCAN+rVV10": 2.55, "CCSD(T) on a cluster": 2.73, "HSE06-D3(BJ)": 2.64, "rev-vdW-DF2": 2.48, "RPBE": 2.44, "ωB97M-V": 2.63}, "agreement": "The slab's 4 methods with dispersion span 0.16 eV, or 6% of r²SCAN+rVV10's value.", "zero_point_term_to_add_eV": {"r²SCAN+rVV10": -0.04}}, {"quantity": "largest rise", "definition": "Each method's own largest rise from one state to a later one, between the reactants and the products, among the states that it calculated. In r²SCAN+rVV10 it's from the path's start to the saddle.", "eV": {"r²SCAN+rVV10": 2.36, "CCSD(T) on a cluster": 2.57, "HSE06-D3(BJ)": 2.4, "rev-vdW-DF2": 2.24, "RPBE": 2.37, "ωB97M-V": 2.52}, "agreement": "The slab's 4 methods with dispersion span 0.28 eV, or 12% of r²SCAN+rVV10's value.", "zero_point_term_to_add_eV": {"r²SCAN+rVV10": -0.13}}, {"quantity": "adsorption energy", "definition": "The energy of the path's start less that of the reactants apart. It's negative where the gas binds, before it reacts. Only places near the reacting sites were searched.", "eV": {"r²SCAN+rVV10": -0.13, "CCSD(T) on a cluster": -0.18, "HSE06-D3(BJ)": -0.23, "rev-vdW-DF2": -0.14, "RPBE": 0.12, "ωB97M-V": -0.18}, "agreement": "The slab's 4 methods with dispersion agree on the sign, and span 0.10 eV, or 77% of r²SCAN+rVV10's value. RPBE, without dispersion, has the opposite sign to r²SCAN+rVV10.", "zero_point_term_to_add_eV": {"r²SCAN+rVV10": 0.03}}, {"quantity": "reaction energy", "definition": "The energy of the products apart less that of the reactants apart. It's negative where the step releases energy. The surface after was relaxed from this path's end, and may not be in its lowest form.", "eV": {"r²SCAN+rVV10": -0.3, "CCSD(T) on a cluster": -0.29, "HSE06-D3(BJ)": -0.41, "rev-vdW-DF2": -0.33, "RPBE": -0.08, "ωB97M-V": -0.25}, "agreement": "The slab's 4 methods with dispersion agree on the sign, and span 0.16 eV, or 53% of r²SCAN+rVV10's value. RPBE, without dispersion, has the same sign as r²SCAN+rVV10.", "zero_point_term_to_add_eV": {"r²SCAN+rVV10": -0.1}}, {"quantity": "reaction energy before anything leaves", "definition": "The energy of the path's end less that of the reactants apart.", "eV": {"r²SCAN+rVV10": -0.32, "CCSD(T) on a cluster": -0.34, "HSE06-D3(BJ)": -0.46, "rev-vdW-DF2": -0.37, "RPBE": -0.07, "ωB97M-V": -0.29}, "agreement": "The slab's 4 methods with dispersion agree on the sign, and span 0.17 eV, or 53% of r²SCAN+rVV10's value. RPBE, without dispersion, has the same sign as r²SCAN+rVV10.", "zero_point_term_to_add_eV": {"r²SCAN+rVV10": -0.06}}, {"quantity": "desorption energy of what leaves", "definition": "The energy of the products apart less that of the path's end. It includes the surface's relaxation afterwards, and no barrier to it was searched for.", "eV": {"r²SCAN+rVV10": 0.02, "CCSD(T) on a cluster": 0.05, "HSE06-D3(BJ)": 0.06, "rev-vdW-DF2": 0.04, "RPBE": -0.01, "ωB97M-V": 0.04}, "agreement": "The slab's 4 methods with dispersion agree on the sign, and span 0.04 eV.", "zero_point_term_to_add_eV": {"r²SCAN+rVV10": -0.04}}], "rate_constants": {"about": "log₁₀ of rates in s⁻¹ over one saddle at one site, by harmonic transition-state theory. Each takes its method's energies, and r²SCAN+rVV10's quantum vibrations of the atoms that the zero-point terms cover, with those under 50 cm⁻¹ raised to that. The spread is that of the methods with dispersion. It isn't the whole error, since tunnelling, other paths, anharmonic motion and the other atoms' entropy are left out. None is given where a barrier is too low for the theory, or from a molecule that the method binds by under 3kT. They haven't been checked against measurements, and aren't rates of growth or etching.", "tables": [{"of": "From the gas over the saddle. It's for a free site and an ideal gas at 1 Torr, and holds while adsorbed molecules mostly desorb again. None is given where they would mostly fill the site.", "rates": [{"celsius": 300, "log10_per_second": {"r²SCAN+rVV10": -14.0, "CCSD(T) on a cluster": -15.4, "HSE06-D3(BJ)": -13.5, "rev-vdW-DF2": -12.9, "RPBE": -15.2, "ωB97M-V": -15.0}, "spread_in_decades": 2.5}, {"celsius": 400, "log10_per_second": {"r²SCAN+rVV10": -11.0, "CCSD(T) on a cluster": -12.3, "HSE06-D3(BJ)": -10.7, "rev-vdW-DF2": -10.1, "RPBE": -12.1, "ωB97M-V": -11.9}, "spread_in_decades": 2.2}, {"celsius": 500, "log10_per_second": {"r²SCAN+rVV10": -8.8, "CCSD(T) on a cluster": -9.9, "HSE06-D3(BJ)": -8.5, "rev-vdW-DF2": -8.0, "RPBE": -9.7, "ωB97M-V": -9.5}, "spread_in_decades": 1.9}]}, {"of": "From the path's start over the saddle. The molecule can desorb instead, so this doesn't rank gases by how readily they react.", "rates": [{"celsius": 300, "log10_per_second": {"r²SCAN+rVV10": null, "CCSD(T) on a cluster": null, "HSE06-D3(BJ)": -6.7, "rev-vdW-DF2": null, "RPBE": null, "ωB97M-V": -7.7}}, {"celsius": 400, "log10_per_second": {"r²SCAN+rVV10": null, "CCSD(T) on a cluster": null, "HSE06-D3(BJ)": -3.7, "rev-vdW-DF2": null, "RPBE": null, "ωB97M-V": null}}]}]}, "states": {"about": "All of these are r²SCAN+rVV10's, unless a key names another method. An atom's number is its place in the cell, and a bonded neighbour is any atom within about 1.3 times the sum of the covalent radii, which at a saddle can be a mere contact. Energies count from the surface before the step, with any arriving gas far away. An imaginary wavenumber is from DFT's curvature along a direction that the optimiser's model gave, so its size is a lower limit. Stiff vibrations are the harmonic ones above 1300 cm⁻¹, of the atoms around the reacting bonds alone. Bader's charges are left out where their basins were doubtful, and on a slab with covalent bonds between like atoms, where their signs can mislead. Löwdin's are on another scale, and are too positive by the electrons that their orbitals miss, as their mean shows. A slab's gap and edges are those of the whole thin slab at its k-points, surface states and underside included, so they aren't the material's own. Those points omit Γ, so they can overstate even the slab's gap, and serve only to compare states. Where a molecule has no bound empty level, its LUMO is a state of its box. The dipole is the whole cell's, and is positive where its positive end is on top.", "in_order": [{"state": "the surface before the step", "is": "a minimum", "lengths_Å": {"Ge5–H89": 1.54}, "stiff_vibrations_per_cm": [2036], "bonded_neighbours_Å": {"Ge5": "H89 1.54, Ge18 2.44, Ge14 2.44, Ge17 2.44", "H89": "Ge5 1.54"}, "loewdin_charges_e": {"Ge5": 0.1, "H89": -0.02, "mean of all atoms": 0.03}, "gap_eV": {"r²SCAN+rVV10": 1.32, "HSE06-D3(BJ)": 1.65}, "band_edges_from_the_vacuum_eV": {"r²SCAN+rVV10": {"highest_filled": -4.62, "lowest_empty": -3.3}, "HSE06-D3(BJ)": {"highest_filled": -4.78, "lowest_empty": -3.13}}, "dipole_e_Å": 0.01}, {"state": "the arriving gas", "is": "a molecule of SiH₄", "lengths_Å": {"H93–H92": 2.42, "Si91–H92": 1.48, "Si91–H93": 1.48}, "stiff_vibrations_per_cm": [2237, 2242, 2243, 2244], "bonded_neighbours_Å": {"Si91": "H94 1.48, H93 1.48, H92 1.48, H95 1.48", "H92": "Si91 1.48", "H93": "Si91 1.48"}, "loewdin_charges_e": {"Si91": 0.56, "H92": -0.08, "H93": -0.08, "mean of all atoms": 0.05}, "homo_lumo_gap_eV": {"r²SCAN+rVV10": 8.81, "HSE06-D3(BJ)": 9.0}}, {"state": "the path's start", "is": "a minimum", "energy_eV": -0.13, "lengths_Å": {"Si91–Ge5": 4.22, "Si91–H89": 2.93, "H93–H92": 2.42, "Si91–H92": 1.48, "Si91–H93": 1.48, "Ge5–H89": 1.54}, "stiff_vibrations_per_cm": [2039, 2229, 2235, 2236, 2239], "bonded_neighbours_Å": {"Ge5": "H89 1.54, Ge14 2.44, Ge17 2.44, Ge18 2.44", "H89": "Ge5 1.54", "Si91": "H92 1.48, H93 1.48, H95 1.48, H94 1.48", "H92": "Si91 1.48", "H93": "Si91 1.48"}, "loewdin_charges_e": {"Ge5": 0.1, "H89": -0.04, "Si91": 0.54, "H92": -0.09, "H93": -0.07, "mean of all atoms": 0.03}, "gap_eV": {"r²SCAN+rVV10": 1.32, "HSE06-D3(BJ)": 1.65}, "dipole_e_Å": 0.01}, {"state": "the saddle", "is": "a saddle", "energy_eV": 2.23, "lengths_Å": {"Si91–Ge5": 3.94, "Si91–H89": 2.68, "H93–H92": 1.14, "Si91–H92": 1.52, "Si91–H93": 1.65, "Ge5–H89": 1.55}, "angles_deg": {"H92–Si91–Ge5": 147, "H93–Si91–Ge5": 163, "H89–Ge5–Si91": 28, "H92–Si91–H89": 161, "H93–Si91–H89": 157, "Ge5–H89–Si91": 136, "Si91–H92–H93": 75, "Si91–H93–H92": 63}, "imaginary_wavenumber_per_cm": 1046, "stiff_vibrations_per_cm": [1675, 2000, 2127, 2203, 2225], "bonded_neighbours_Å": {"Ge5": "H89 1.55, Ge17 2.44, Ge14 2.44, Ge18 2.44", "H89": "Ge5 1.55", "Si91": "H94 1.49, H95 1.49, H92 1.52, H93 1.65", "H92": "Si91 1.52", "H93": "Si91 1.65"}, "loewdin_charges_e": {"Ge5": 0.1, "H89": -0.05, "Si91": 0.12, "H92": 0.08, "H93": 0.1, "mean of all atoms": 0.03}, "gap_eV": {"r²SCAN+rVV10": 1.31, "HSE06-D3(BJ)": 1.65}, "dipole_e_Å": 0.02}, {"state": "the path's end", "is": "a minimum", "energy_eV": -0.32, "lengths_Å": {"Si91–Ge5": 2.38, "Si91–H89": 1.49, "H93–H92": 0.74, "Si91–H92": 4.96, "Si91–H93": 4.44, "Ge5–H89": 3.21}, "stiff_vibrations_per_cm": [2203, 2213, 2215, 4408], "bonded_neighbours_Å": {"Ge5": "Si91 2.38, Ge14 2.44, Ge18 2.44, Ge17 2.45", "H89": "Si91 1.49", "Si91": "H89 1.49, H95 1.49, H94 1.49, Ge5 2.38", "H92": "H93 0.74", "H93": "H92 0.74"}, "loewdin_charges_e": {"Ge5": -0.02, "H89": -0.06, "Si91": 0.42, "H92": 0.04, "H93": 0.04, "mean of all atoms": 0.03}, "gap_eV": {"r²SCAN+rVV10": 1.32, "HSE06-D3(BJ)": 1.65}, "dipole_e_Å": 0.02}, {"state": "the surface after the step", "is": "a minimum", "lengths_Å": {"Si91–Ge5": 2.38, "Si91–H89": 1.49, "Ge5–H89": 3.21}, "stiff_vibrations_per_cm": [2205, 2215, 2217], "bonded_neighbours_Å": {"Ge5": "Si91 2.38, Ge14 2.44, Ge18 2.44, Ge17 2.45", "H89": "Si91 1.49", "Si91": "H94 1.48, H89 1.49, H95 1.49, Ge5 2.38"}, "loewdin_charges_e": {"Ge5": -0.02, "H89": -0.06, "Si91": 0.42, "mean of all atoms": 0.03}, "gap_eV": {"r²SCAN+rVV10": 1.32, "HSE06-D3(BJ)": 1.65}, "band_edges_from_the_vacuum_eV": {"r²SCAN+rVV10": {"highest_filled": -4.61, "lowest_empty": -3.29}, "HSE06-D3(BJ)": {"highest_filled": -4.78, "lowest_empty": -3.13}}, "dipole_e_Å": 0.02}, {"state": "the leaving gas", "is": "a molecule of H₂", "lengths_Å": {"H93–H92": 0.74}, "stiff_vibrations_per_cm": [4431], "bonded_neighbours_Å": {"H92": "H93 0.74", "H93": "H92 0.74"}, "loewdin_charges_e": {"H92": 0.04, "H93": 0.04, "mean of all atoms": 0.04}, "homo_lumo_gap_eV": {"r²SCAN+rVV10": 10.91, "HSE06-D3(BJ)": 11.49}}]}, "structures": {"about": "Positions in Å of the reacting groups and the atoms that hold them, with the vacuum along +z. The slab is periodic in its plane, so two bonded atoms may be printed a cell apart. The minima and saddles are r²SCAN+rVV10's.", "the path's start": "Ge5 2.00 5.76 18.09; Ge14 2.01 3.46 17.31; Ge17 0.00 6.93 17.30; Ge18 4.01 6.92 17.34; H89 1.94 5.76 19.63; Si91 3.78 5.74 21.91; H92 4.01 4.54 21.09; H93 4.73 5.75 23.05; H94 3.99 6.96 21.09; H95 2.39 5.73 22.43", "the saddle": "Ge5 1.99 5.77 18.08; Ge14 2.01 3.45 17.32; Ge17 0.00 6.93 17.30; Ge18 4.01 6.92 17.34; H89 1.94 5.77 19.62; Si91 3.67 5.32 21.62; H92 4.83 4.73 22.42; H93 4.45 5.61 23.04; H94 4.03 6.73 21.34; H95 2.49 5.27 22.52", "the path's end": "Ge5 2.01 5.76 18.13; Ge14 2.01 3.46 17.31; Ge17 0.01 6.92 17.32; Ge18 4.00 6.92 17.31; H89 1.91 7.13 21.03; Si91 2.05 5.74 20.51; H92 6.18 3.21 21.60; H93 5.93 3.91 21.67; H94 3.35 5.18 20.98; H95 0.95 4.90 21.03"}, "run_times": ["relaxations with the learned potential PET-MAD and D3(BJ) (90 atoms): 14 s on 8 vCPUs (Intel Xeon).", "search for the step's paths with the learned potential PET-MAD and D3(BJ), 2 runs (95 atoms): 2,671 to 9,054 s each on 16 vCPUs (AMD EPYC).", "r²SCAN+rVV10 relaxation in our DFT code, with the learned potential PET-MAD choosing the steps, 7 runs (90 to 95 atoms): 71 to 396 s each on 16 vCPUs (AMD EPYC, Intel Xeon).", "r²SCAN+rVV10 single point in our DFT code, with a search for lower electronic states, 10 runs (90 to 95 atoms): 164 to 1,418 s each on 16 vCPUs (AMD EPYC, Intel Xeon, Intel Xeon 6975P-C).", "r²SCAN+rVV10 relaxation of a molecule in our DFT code, with the learned potential PET-MAD choosing the steps, 3 runs (2 to 5 atoms): 19 to 38 s each on 8 vCPUs (AMD EPYC, Intel Xeon).", "r²SCAN+rVV10 single point of a molecule in our DFT code, with a search for lower electronic states, 3 runs (2 to 5 atoms): 20 to 54 s each on 8 vCPUs (AMD EPYC, Intel Xeon).", "r²SCAN+rVV10 search for saddles and their ends in our DFT code, with the learned potential PET-MAD choosing the steps, 2 runs (95 atoms): 2,551 to 8,363 s each on 16 vCPUs (AMD EPYC).", "search for the lowest product with the learned potential PET-MAD and D3(BJ) (95 atoms): 138 s on 16 vCPUs (AMD EPYC).", "rev-vdW-DF2 single point of a molecule in our DFT code, with a search for lower electronic states, 3 runs (2 to 5 atoms): 10 to 27 s each on 8 vCPUs (AMD EPYC, Intel Xeon).", "RPBE single point of a molecule in our DFT code, with a search for lower electronic states, 3 runs (2 to 5 atoms): 6 to 10 s each on 8 vCPUs (AMD EPYC, Intel Xeon).", "HSE06-D3(BJ) single point of a molecule in our DFT code, with a search for lower electronic states, 3 runs (2 to 5 atoms): 15 to 22 s each on 8 vCPUs (AMD EPYC, Intel Xeon).", "ωB97M-V single point of a molecule in our DFT code, with a search for lower electronic states, 3 runs (2 to 5 atoms): 37 to 74 s each on 8 vCPUs (AMD EPYC, Intel Xeon).", "rev-vdW-DF2 single point in our DFT code, with a search for lower electronic states, 3 runs (90 to 95 atoms): 118 to 186 s each on 16 vCPUs (AMD EPYC, Intel Xeon 6975P-C).", "RPBE single point in our DFT code, with a search for lower electronic states, 3 runs (90 to 95 atoms): 139 to 339 s each on 16 vCPUs (Intel Xeon).", "HSE06-D3(BJ) single point in our DFT code, with a search for lower electronic states, 3 runs (90 to 95 atoms): 1,370 to 1,842 s each on 16 vCPUs (Intel Xeon).", "a run of our DFT code that needed more memory, 3 runs (90 to 95 atoms): 1,496 to 2,877 s each on 16 vCPUs (AMD EPYC, AMD EPYC 9755, Intel Xeon).", "ωB97M-V single point in our DFT code, with a search for lower electronic states, 3 runs (90 to 95 atoms): 2,420 to 4,627 s each on 32 vCPUs (AMD EPYC 9755, Intel Xeon).", "r²SCAN+rVV10 force constants by finite differences in our DFT code, 7 runs (90 to 95 atoms): 658 to 3,305 s each on 16 vCPUs (AMD EPYC, Intel Xeon).", "r²SCAN+rVV10 force constants by finite differences in our DFT code, 3 runs (2 to 5 atoms): 42 to 48 s each on 8 vCPUs (AMD EPYC, Intel Xeon).", "rev-vdW-DF2 single points on 4 structures in our DFT code, with a search for lower electronic states (95 atoms): 925 s on 16 vCPUs (Intel Xeon).", "RPBE single points on 4 structures in our DFT code, with a search for lower electronic states (95 atoms): 559 s on 16 vCPUs (AMD EPYC).", "HSE06-D3(BJ) single points on 4 structures in our DFT code, with a search for lower electronic states (95 atoms): 111 s on one H100.", "ωB97M-V single points on 4 structures in our DFT code, with a search for lower electronic states (95 atoms): 331 s on one H100.", "single points of a molecule or a capped cluster in HSE06-D3(BJ), ωB97M-V, r²SCAN+rVV10, in a triple-zeta basis, in our DFT code, 7 runs (2 to 19 atoms): 3 to 24 s each on 8 vCPUs (AMD EPYC, AMD EPYC 9755, Intel Xeon).", "CCSD(T) of a molecule or a capped cluster in a triple-zeta basis, with MP2 in a quadruple-zeta one, in our DFT code, 5 runs (14 to 19 atoms): 63 to 104 s each on 16 vCPUs (AMD EPYC).", "CCSD(T) of a molecule or a capped cluster in a triple-zeta basis, with MP2 in a quadruple-zeta one, in our DFT code, 2 runs (2 to 5 atoms): 4 s each on 8 vCPUs (AMD EPYC, AMD EPYC 9755)."]}